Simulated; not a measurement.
{"formula": "Co2GaAl", "space_group": "P4/mmm", "property": "orbital make-up of the electronic states", "method": {"name": "r²SCAN, with Löwdin's projections of the states", "program": "our DFT code", "known_error": "In our tests on 61 crystals, our DFT code and VASP agreed within 0.05 eV on a centre and 1 point on a share nine times in ten, but another choice of orbitals often changes a share by 10 to 60% of itself, and typically moves a centre by 0.1 eV, or by 0.3 for an early metal's d and 0.7 for a metal's p."}, "notes": ["Our DFT code projects the states on free atoms' orbitals, made orthogonal by Löwdin's method, and our own script averages over energy, so counts and shares are approximate.", "A shell's centre is the mean energy of the middle 80% of its filled states, over all its element's atoms, and its marks are the means around their 10% and 90% points. Its count includes its share of the bonds, so a formally empty shell has one too.", "Energies are from the Fermi level, and states are counted down to −12 eV, or −17 for Ga 4s, Ga 4p and Al 3p. A shell may have gaps between its marks, so its centre is a mean and needn't be a level. Weight in a distant band can pull a mark far out, and the centre too.", "Densities of states are of both spins, and are converged to about 5%, except beside narrow peaks and in dips. Those at the Fermi level are averaged over about 0.1 eV, so beside a steep edge they take in its tail.", "The rest of the states lies in shells that aren't named, such as most elements' outer s, or in no orbital, as between the atoms. Most metals' empty p shells aren't projected on, so their neighbours' counts and shares take in part of that weight.", "The remaining notes are on the crystal's structure and ground state.", "r²SCAN puts the magnetic metals Cr, Fe and Co too low in energy beside many of their compounds, so one that has been made can seem unstable, most of all where that element is among its competing phases.", "r²SCAN can give a metal moments that are too large, or that the real one lacks, and can choose the wrong order."], "structure": {"cell": {"a": 3.973, "c": 2.919}, "sites": [["Co", "2e", 0, 0.5, 0.5], ["Ga", "1a", 0, 0, 0], ["Al", "1c", 0.5, 0.5, 0]], "relaxed_in": "r²SCAN", "starting_structure": "a calculated one from the Alexandria database"}, "values": {"filled_shells": {"Co 3d": {"electrons_per_atom": 8.0, "centre_eV": -2.1, "lower_mark_eV": -4.1, "upper_mark_eV": -1.0}, "Ga 4s": {"electrons_per_atom": 1.0, "centre_eV": -8.06, "lower_mark_eV": -10.8, "upper_mark_eV": -4.8}, "Ga 4p": {"electrons_per_atom": 2.4, "centre_eV": -4.69, "lower_mark_eV": -8.7, "upper_mark_eV": -1.8}, "Al 3p": {"electrons_per_atom": 2.3, "centre_eV": -4.69, "lower_mark_eV": -9.2, "upper_mark_eV": -1.6}}, "states_at_the_fermi_level_per_eV_per_atom": 0.21, "mean_states_per_eV_per_atom_in_ranges_from_the_fermi_level": {"−1.5 to 0 eV": 0.93, "−0.3 to 0 eV": 0.2, "0 to 0.3 eV": 0.25, "0 to 1.5 eV": 0.49}, "shares_at_the_fermi_level_percent": {"Co 3d": 71, "Al 3p": 11, "Ga 4p": 9, "Ga 4s": 1, "the rest": 8}, "states_at_the_fermi_level_per_eV_per_atom_of_its_element": {"Co 3d": 0.3, "Ga 4s": 0.005, "Ga 4p": 0.079, "Al 3p": 0.089}}, "ground_state": {"method": "r²SCAN", "program": "our DFT code", "energy_above_hull_meV_per_atom": 2, "magnetic_order": "antiferromagnetic"}, "notes_on_the_results": {"notes": ["Within 1.5 eV of the Fermi level the density of states, per eV and atom and averaged over about 0.1 eV, is highest (2.17) at −1.45 eV. It stays above half of that from −2.28 to −0.93 eV, which reaches beyond those 1.5 eV. Within 1.5 eV of the Fermi level it is lowest (0.20) at −0.10 eV."]}, "run_times": {"this_property": ["Our DFT code, r²SCAN single point with density of states (4 atoms, 972 k-points, 6,358-point k-mesh for the density of states, spin-polarised): 23 s on 16 vCPUs (AMD EPYC)."]}}